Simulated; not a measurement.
{"formula": "Tl4Ce3PuSe8", "space_group": "R-3m", "property": "electric field gradients and quadrupole couplings", "method": {"name": "r²SCAN+rVV10", "program": "dft", "known_error": "In our tests on 74 crystals, none a known magnet or with a U, 83 quadrupole couplings lay typically 10% from the measured ones, but small ones can be far off, and in four salts with nearly degenerate d orbitals Fe's Mössbauer splittings were mostly 1.6 to 3 times too large."}, "notes": ["The gradients are for atoms at rest. Vzz is the tensor's principal value of largest size. A site's number counts its element's sites in the structure's order.", "Spin–orbit coupling is left out, which can move the gradients at and beside Tl, Ce and Pu. In our tests it moved some heavy elements' by next to nothing, and Bi's in Bi₂Se₃ by over half.", "We haven't compared a gradient at Tl1 and Tl2 with measurement, so the known error doesn't cover it.", "The gradients are those of the magnetic state, whose order, uneven filling of the orbitals or slight distortion can give a site a gradient or an asymmetry that the structure's symmetry forbids. Where it makes a site's atoms differ, the largest is given.", "The remaining notes are on the crystal's structure and ground state.", "r²SCAN leaves the 4f electron of trivalent Ce at the Fermi level, which can make an insulator a metal. A partly filled 4f shell has several states in r²SCAN, and a calculation can end in one that is up to 0.1 eV per atom above the lowest.", "A partly filled 5f shell has several states in r²SCAN, and a calculation can end in one that is up to 0.1 eV per atom above the lowest, with another gap and another ranking of the magnetic orders.", "r²SCAN puts the filled 5f levels of plutonium too high and the empty ones too low, so the real gap may be much wider than r²SCAN's.", "The ground state's two gaps alone don't show whether spin–orbit coupling has inverted the bands.", "r²SCAN+rVV10 can choose the wrong magnetic order, or give one to a crystal that really has none."], "caution": "The crystal's structure or ground state is in some doubt; see the notes after the results.", "structure": {"cell": {"a": 8.64, "c": 22.804}, "sites": [["Tl", "3a", 0, 0, 0], ["Tl", "9e", 0.5, 0, 0], ["Ce", "9d", 0.5, 0, 0.5], ["Pu", "3b", 0, 0, 0.5], ["Se", "6c", 0, 0, 0.2379], ["Se", "18h", 0.1649, 0.8351, 0.5703]], "relaxed_in": "r²SCAN+rVV10", "starting_structure": "a calculated one from the Alexandria database"}, "values": {"sites": {"Tl1": {"Vzz_1e21_V_per_m2": -4.75, "asymmetry": 0.0}, "Tl2": {"Vzz_1e21_V_per_m2": -4.59, "asymmetry": 0.03}, "Ce": {"Vzz_1e21_V_per_m2": null}, "Pu": {"Vzz_1e21_V_per_m2": null}, "Se1": {"Vzz_1e21_V_per_m2": 2.76, "asymmetry": 0.0, "Vzz_axis": "along c"}, "Se2": {"Vzz_1e21_V_per_m2": 3.52, "asymmetry": 0.32, "Vzz_axis": "at 45° to its shortest bond (to Pu)"}}}, "ground_state": {"method": "r²SCAN+rVV10", "program": "dft", "energy_above_hull_meV_per_atom": 7, "magnetic_order": "ferromagnetic", "kind_of_order_is_decided_in_this_method": false}, "notes_on_the_results": {"notes": ["In 10²¹ V/m², Vzz comes out as +2.77 (asymmetry 0.49) at Ce and +5.49 (asymmetry 0.00) at Pu. That isn't given as a value, since the f shell may be partly filled, and this calculation can't be relied on for which of its orbitals are filled.", "The remaining notes are on the crystal's structure and ground state.", "The ground state's moments on plutonium are the spins alone, without the orbital moments that spin–orbit coupling brings. The real moments on plutonium, and their order, may be quite different, or they may vanish.", "The magnetic order is undecided, since the lowest states are too close to rank with confidence.", "The magnetic order is in doubt, since the runs that ranked the orders may have filled the orbitals differently."]}, "run_times": {"this_property": ["r²SCAN+rVV10 single point with electric field gradients, 2 runs (16 atoms, 448 k-points, spin-polarised): 6.9 to 10 min each on 16 vCPUs (Intel Xeon).", "r²SCAN+rVV10 single point with electric field gradients, 2 runs (16 atoms, 448 k-points, spin-polarised): 9.7 to 16 min each on 32 vCPUs (Intel Xeon).", "r²SCAN+rVV10 single point with electric field gradients, with its SCF unconverged (16 atoms, 448 k-points, spin-polarised): 13 min on 16 vCPUs (Intel Xeon).", "r²SCAN+rVV10 single point (16 atoms, 448 k-points, spin-polarised): 9.5 min on 16 vCPUs (Intel Xeon).", "r²SCAN+rVV10 single point (16 atoms, 448 k-points, spin-polarised): 13 min on 32 vCPUs (Intel Xeon).", "Together these used 32 vCPU-hours."]}}